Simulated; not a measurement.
{"material": "amorphous Si₆₄B₃₆ at 2.259 g/cm³", "family": "covalent amorphous films", "design": {"base": "Si", "second": "B", "second_percent": 36, "third": null, "third_percent": 0, "fourth": null, "fourth_percent": 0, "packing": 96}, "nominal_atomic_percent": {"B": 36.0, "Si": 64.0}, "method": "One cell of this glass, which learned potentials quenched from the melt and DFT then relaxed. One cell's values scatter about the glass's. Springs hindered gas molecules from forming while it was hot, and where there is Si they also hinder any O from bonding to C or H. The density is an input. So fast a quench leaves far more dangling bonds than a real film has, and the composition may really crystallise or unmix. VASP then calculated the cells in r²SCAN+rVV10 at one k-point, without spin. A cell counts as relaxed if no force is over 0.15 eV/Å. A learned potential proposes how the ions follow a strain or a field, and directions in which it slides are pinned. That can leave one cell's modulus a fifth too high. The moduli are Voigt's averages, an upper bound. Neighbours are counted within 0.4 Å of the sum of their covalent radii but not across four-membered rings, and their means are over the atoms other than hydrogen. The mean bond length averages each kind of bond's median, and leaves out bonds to hydrogen. The formation energy is from the elements' crystals and molecules, whose runs had their own cutoff and k-meshes, with no correction. The electrons' responses are plain r²SCAN's. The spectrum is of independent electrons on a finer mesh, with the empty bands raised by HSE06's shift. The index is at 633 nm, from ε∞ in a finite field, with that spectrum's dispersion. A defect's absorption can pull a cell's index below √ε∞.", "check_against_measurements": {"summary": "Against measurements on deposited films, at their measured densities, this method's mean error, and its root-mean-square error in a change, were: Young's modulus 15% high and 31% (9 cases, and 4 with no value); index 31% high and 76% (10 cases, and 7 with no value); dielectric constant κ 4% low and 23% (13 cases, and 1 with no value). Over amorphous materials of all sorts, they were 1% high and 2% for 50 bond lengths, and 1% high and 13% for 53 coordination numbers. The index did no better than predicting no change. No formation energy or thermal conductivity was compared.", "properties": {"Young's modulus": {"bar": "missed, with an error in a change of 31%, against a bar of 22% and 143% for predicting no change", "least_change_taken_as_resolved": "37%"}, "dielectric constant κ": {"bar": "missed, with an error in a change of 23%, against a bar of 15% and 40% for predicting no change", "least_change_taken_as_resolved": "27%"}, "mean bond length": {"bar": "missed, with an error in a change of 2.7% among films, against a bar of 2% and 22% for predicting no change", "least_change_taken_as_resolved": "4%"}, "mean coordination number": {"bar": "missed, with an error in a change of 13% (15% among films), against a bar of 10% and 69% for predicting no change", "least_change_taken_as_resolved": "17%"}}, "failed": {"refractive index": "an error in a change of 76%, against a bar of 3.5% and 18% for predicting no change"}}, "atoms_in_the_cell": {"B": 36, "Si": 64}, "density_g_per_cm3": 2.259, "youngs_modulus_gpa": 122.182, "mean_coordination": 4.58, "mean_bond_length_angstrom": 2.118, "formation_energy_ev_per_atom": 0.3, "pressure_gpa": -2.368, "bulk_modulus_gpa": 83.481, "shear_modulus_gpa": 48.637, "hse06_gap_between_levels_at_gamma_ev": 0.388, "failures": ["It gave no response to a field. Its gap in r²SCAN is under 0.25 eV, which is too narrow for a finite field."], "structure_from_the_learned_potential": {"cubic_cell_side_angstrom": 11.714, "positions_angstrom": {"B": [[3.191, 7.082, 3.959], [2.342, 7.996, 5.228], [0.796, 6.106, 9.833], [0.648, 7.586, 5.064], [9.389, 8.625, 4.855], [4.992, 0.42, 4.007], [3.123, 5.29, 4.356], [7.528, 6.807, 3.352], [7.889, 8.209, 2.309], [11.13, 5.99, 10.979], [6.403, 8.132, 3.299], [6.603, 7.398, 4.844], [0.942, 8.39, 0.155], [2.463, 10.814, 2.241], [1.03, 6.581, 11.501], [2.101, 10.42, 7.76], [1.642, 6.829, 6.4], [11.03, 8.671, 11.137], [7.258, 9.685, 3.198], [11.263, 7.248, 0.508], [0.61, 9.311, 10.394], [3.268, 6.543, 5.675], [2.235, 5.127, 6.044], [9.015, 9.328, 3.255], [2.188, 8.833, 10.67], [8.167, 9.972, 4.688], [9.184, 7.575, 3.318], [0.407, 6.496, 3.652], [4.045, 4.001, 3.608], [2.368, 3.936, 7.329], [9.918, 7.382, 11.064], [1.562, 7.786, 3.563], [6.518, 9.199, 4.692], [2.294, 0.335, 7.926], [1.668, 9.271, 9.025], [2.002, 6.142, 3.089]], "Si": [[7.547, 1.766, 9.05], [9.608, 4.488, 1.821], [10.516, 11.379, 8.647], [7.415, 4.918, 2.677], [6.361, 1.281, 11.027], [0.37, 5.483, 5.339], [11.175, 9.064, 5.594], [6.064, 0.748, 5.877], [6.56, 7.876, 8.086], [3.008, 11.418, 4.093], [8.651, 6.628, 5.049], [1.25, 1.083, 4.938], [10.492, 4.126, 11.347], [8.004, 7.886, 0.21], [5.027, 3.222, 11.553], [3.679, 0.823, 9.256], [0.151, 9.798, 7.682], [7.084, 3.56, 4.611], [9.902, 4.754, 5.956], [0.635, 2.692, 10.632], [11.42, 1.83, 8.54], [2.316, 5.763, 1.061], [5.116, 2.396, 4.078], [6.051, 11.132, 2.501], [11.103, 11.321, 4.893], [5.438, 5.006, 9.851], [1.404, 4.394, 9.032], [4.164, 9.144, 11.142], [10.65, 6.584, 2.363], [2.927, 2.048, 11.224], [7.766, 8.53, 6.172], [4.543, 7.888, 2.734], [2.883, 9.807, 5.989], [1.826, 0.777, 1.333], [8.558, 0.143, 5.595], [9.752, 0.737, 1.74], [6.995, 10.03, 9.087], [6.13, 4.676, 6.517], [10.637, 6.893, 9.173], [5.08, 10.411, 5.451], [7.233, 5.6, 8.38], [2.284, 4.109, 2.703], [1.165, 7.422, 8.331], [4.336, 3.991, 7.891], [5.411, 1.903, 7.925], [10.657, 10.442, 2.739], [5.698, 7.223, 10.999], [9.549, 3.118, 9.355], [5.174, 11.04, 10.149], [10.237, 2.606, 3.023], [9.133, 2.574, 5.095], [7.601, 0.214, 0.916], [10.49, 10.615, 10.817], [1.134, 9.299, 2.133], [5.271, 4.309, 1.951], [4.533, 6.325, 1.07], [1.6, 2.025, 7.06], [8.16, 10.107, 11.189], [9.471, 5.115, 8.2], [11.468, 0.717, 0.181], [5.226, 6.772, 6.174], [4.153, 9.94, 1.656], [0.864, 2.32, 2.994], [8.343, 11.558, 7.919]]}}, "structure_relaxed_by_dft": {"cubic_cell_side_angstrom": 11.714, "positions_angstrom": {"B": [[3.236, 7.059, 3.967], [2.391, 7.972, 5.246], [0.696, 6.15, 9.759], [0.696, 7.559, 5.071], [9.461, 8.679, 4.869], [4.952, 0.367, 4.027], [3.176, 5.26, 4.366], [7.549, 6.804, 3.412], [7.89, 8.207, 2.355], [11.084, 6.023, 10.985], [6.41, 8.12, 3.35], [6.674, 7.38, 4.914], [0.929, 8.38, 0.147], [2.474, 10.84, 2.229], [0.968, 6.576, 11.511], [2.135, 10.457, 7.808], [1.745, 6.781, 6.406], [10.99, 8.675, 11.131], [7.265, 9.686, 3.247], [11.224, 7.259, 0.518], [0.553, 9.292, 10.389], [3.345, 6.532, 5.662], [2.313, 5.091, 6.015], [9.038, 9.361, 3.268], [2.152, 8.887, 10.629], [8.205, 10.015, 4.727], [9.219, 7.596, 3.337], [0.429, 6.526, 3.646], [4.031, 3.948, 3.555], [2.347, 3.921, 7.348], [9.857, 7.366, 11.113], [1.616, 7.787, 3.566], [6.553, 9.188, 4.766], [2.235, 0.368, 7.916], [1.539, 9.302, 8.929], [2.017, 6.109, 3.115]], "Si": [[7.549, 1.826, 9.048], [9.593, 4.508, 1.814], [10.493, 11.256, 8.646], [7.412, 4.915, 2.681], [6.383, 1.334, 11.025], [0.485, 5.425, 5.274], [11.239, 9.031, 5.695], [5.943, 0.767, 5.888], [6.596, 7.873, 8.118], [2.969, 11.398, 4.108], [8.728, 6.644, 5.061], [1.317, 1.199, 4.887], [10.47, 4.123, 11.326], [7.969, 7.903, 0.254], [5.046, 3.253, 11.537], [3.671, 0.876, 9.176], [11.354, 9.16, 8.021], [7.072, 3.498, 4.568], [9.971, 4.736, 5.962], [0.65, 2.717, 10.597], [11.41, 1.731, 8.575], [2.284, 5.661, 0.965], [5.073, 2.349, 4.048], [6.067, 11.122, 2.523], [11.645, 11.052, 4.612], [5.455, 5.06, 9.853], [1.274, 4.415, 8.978], [4.129, 9.217, 11.116], [10.654, 6.592, 2.365], [2.917, 2.099, 11.179], [7.853, 8.529, 6.214], [4.559, 7.897, 2.75], [2.881, 9.802, 5.966], [1.847, 0.788, 1.295], [8.233, 0.229, 5.674], [9.734, 0.784, 1.72], [6.974, 10.062, 9.122], [6.182, 4.596, 6.53], [10.548, 7.121, 9.199], [5.065, 10.385, 5.498], [7.277, 5.571, 8.379], [2.312, 4.076, 2.592], [1.37, 7.362, 8.324], [4.278, 4.097, 7.909], [5.433, 2.004, 7.879], [10.67, 10.421, 2.586], [5.65, 7.266, 10.999], [9.571, 3.155, 9.305], [5.165, 11.125, 10.126], [10.242, 2.616, 3.01], [9.146, 2.55, 5.081], [7.572, 0.241, 0.939], [10.437, 10.638, 10.86], [1.193, 9.276, 2.101], [5.265, 4.366, 1.928], [4.47, 6.36, 1.063], [1.533, 2.051, 7.072], [8.119, 10.121, 11.221], [9.549, 5.215, 8.187], [11.46, 0.72, 0.195], [5.268, 6.767, 6.256], [4.161, 9.955, 1.648], [0.848, 2.355, 2.928], [8.328, 11.592, 7.969]]}}, "run_times": ["melt and quenches on learned NEPs in LAMMPS, and an anneal on PET-MAD-S 1.6, 6 runs (100 atoms): 4,088 to 5,105 s each on 4 vCPUs (AMD EPYC).", "r²SCAN+rVV10 relaxation in VASP, 6 runs (100 atoms): 265 to 1,264 s each on 16 vCPUs (AMD EPYC, Intel Xeon).", "r²SCAN response to a field in VASP, with no result, 3 runs: 46 to 65 s each on 16 vCPUs (AMD EPYC).", "r²SCAN+rVV10 elastic constants in VASP, 6 runs (100 atoms): 498 to 1,369 s each on 16 vCPUs (AMD EPYC, Intel Xeon).", "HSE06 levels in VASP, 4 runs (100 atoms): 48 to 76 s each on 16 vCPUs (AMD EPYC, Intel Xeon).", "r²SCAN optical spectrum in VASP, 4 runs (100 atoms): 293 to 572 s each on 16 vCPUs (AMD EPYC).", "r²SCAN response to a field in VASP (100 atoms): 941 s on 16 vCPUs (Intel Xeon).", "r²SCAN+rVV10 force constants in VASP (100 atoms): 404 s on 16 vCPUs (Intel Xeon)."]}